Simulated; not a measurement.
{"formula": "Li4Pa3S8", "space_group": "C2", "property": "refractive index and optical absorption", "method": {"name": "r²SCAN by independent particles, moved to HSE06's gap, without excitons, local fields, phonons or spin–orbit coupling", "program": "dft", "known_error": "We have no test on magnets, and in our tests on 54 other crystals with direct gaps over 1.2 eV, it missed the refractive index measured below the gap by 3% on average."}, "notes": ["Spin–orbit coupling, which is left out, splits a partly filled f shell, and may change the gap and this spectrum markedly.", "The onsets share the error of HSE06's gap. We have no test on such magnets, and in our tests on four magnetic dioxides of actinides HSE06 missed the measured gap by 0.3 eV on average.", "The remaining notes are on the crystal's structure and ground state.", "Few compounds of Pa have been made, so a missing competing phase is likelier than usual.", "A partly filled 5f shell has several states in r²SCAN, and a calculation can end in one that is up to 0.1 eV per atom above the lowest, with another gap and another ranking of the magnetic orders. An order of the 5f electrons can distort a crystal far more here than it really does: in our tests it strained a cubic one by 3.5%.", "r²SCAN puts the filled 5f levels of protactinium too high and the empty ones too low, so the real gap may be much wider than r²SCAN's.", "r²SCAN can choose the wrong magnetic order, or give one to a crystal that really has none."], "caution": "Some of these results are doubtful; see the notes after them.", "structure": {"cell": {"a": 13.711, "b": 8.069, "c": 8, "beta": 125.26}, "sites": [["Li", "2a", 0, 0, 0], ["Li", "2b", 0, 0.4713, 0.5], ["Li", "4c", 0.136, 0.9331, 0.8711], ["Pa", "2a", 0, 0.4519, 0], ["Pa", "4c", 0.2493, 0.2016, 0.5007], ["S", "4c", 0.0055, 0.2069, 0.2418], ["S", "4c", 0.0074, 0.6892, 0.2505], ["S", "4c", 0.2434, 0.9532, 0.262], ["S", "4c", 0.2458, 0.4508, 0.2605]], "relaxed_in": "r²SCAN", "starting_structure": "a calculated one from the Alexandria database"}, "values": {"refractive_index_at_long_wavelengths": 2.22, "electronic_permittivity": 4.92, "refractive_index_at_589_nm": 2.46, "refractive_index_at_589_nm_by_polarisation": {"at 27° from a": 2.19, "at 62° from c": 2.52, "along b": 2.64}, "birefringence_at_long_wavelengths": 0.199, "birefringence_at_589_nm": 0.451, "abbe_number": null, "onset_of_direct_absorption_at_1_per_μm_eV": 1.98, "onset_above_band_gap_eV": 0.02, "onset_of_direct_absorption_at_10_per_μm_eV": 2.5, "direct_absorption_at_589_nm_per_μm": 3.6, "efficiency_of_an_ideal_solar_cell_0.5_μm_thick_by_direct_absorption_percent": 21.5}, "ground_state": {"method": "r²SCAN", "program": "dft", "energy_above_hull_meV_per_atom": 60, "magnetic_order": "antiferromagnetic"}, "notes_on_the_results": {"notes": ["Every transition is moved up by 1.36 eV, which makes the least direct gap 1.97 eV, as in HSE06. That is also its band gap, to within 0.02 eV.", "The transition across r²SCAN's least direct gap is forbidden or nearly so: its Kane energy 2|p|²/m is under 0.01 eV. The first transition at that point whose mean Kane energy is 1 eV or more lies 3.00 eV higher.", "The polarisations' onsets lie close together: their spread, from where one reaches 1 per μm to where all do, is 0.07 eV.", "Up to 9 eV, the mean ε₂, smoothed by 0.1 eV, has peaks of 1.5 at 2.4 eV and 6.0 at 5.3 eV.", "Light of 589 nm lies above the direct gap, so the index there is the real part of a complex one, which we haven't tested and which can change fast with the wavelength. The mean index doesn't rise from 656 nm to 486, where it is 2.40 and 2.13, so it has no Abbe number.", "Sunlight (AM1.5G) offers 15.5 mA/cm² above the band gap of 1.96 eV, of which a film 500 nm thick on a mirror, with no reflection at its front, absorbs 14.1. With only the radiative loss of a perfect absorber with that gap, a film's efficiency would be 21.5%. That is as uncertain as the absorption near the edge.", "The shift exceeds the gap that it corrects, so the strength of the absorption near the edge is uncertain. Where that absorption is strong, the index is uncertain too, even at long wavelengths. In a magnet one shift for all transitions is crude, and those within an ion's own shell, which colour many such crystals, are missing. With Pa, spin–orbit coupling could lower the edge by anything from almost nothing to about 1.2 eV, and no value from this spectrum is corrected for that. If p, d or f levels of Pa form a band edge, spin–orbit coupling mixes them, which can brighten a weak or forbidden transition, though not one that parity forbids. r²SCAN misplaces the f levels of Pa, so the transitions from or to them are unreliable.", "The remaining notes are on the crystal's structure and ground state.", "The crystal's relaxation began in space group R-3m with 15 atoms in the primitive cell, and didn't keep that symmetry.", "The ground state's moments on protactinium are the spins alone, without the orbital moments that spin–orbit coupling brings. The real moments on protactinium, and their order, may be quite different, or they may vanish.", "Against the structure on which the magnetic orders were first compared, the lowest one's relaxation strains the crystal by up to 1.8% and shifts atoms by up to 0.37 Å."]}, "run_times": {"this_property": ["HSE06 single point with band energies, with its SCF unconverged (30 atoms, 12 k-points, bands at 8 k-points, spin-polarised): 65 s on 32 vCPUs (AMD EPYC).", "HSE06 single point with band energies, 2 runs (30 atoms, 12 k-points, bands at 8 k-points, spin-polarised): 9.7 to 18 min each on 32 vCPUs (AMD EPYC).", "PBEsol+U single point, with its SCF unconverged (30 atoms, 4 k-points, spin-polarised): 5.5 min on 4 vCPUs (AMD EPYC).", "PBEsol+U single point, 2 runs (30 atoms, 4 k-points, spin-polarised): 13 s to 7.0 min each on 4 vCPUs (AMD EPYC).", "PBEsol+U search for the lowest filling of the orbitals (30 atoms, 4 k-points, spin-polarised, light settings): 7.4 min on 4 vCPUs (AMD EPYC).", "r²SCAN single point with independent-particle optics (30 atoms, 64 k-points, 204 empty bands, k·p interpolation between the k-points, spin-polarised): 33 min on 32 vCPUs (AMD EPYC).", "r²SCAN single point with independent-particle optics (30 atoms, 64 k-points, 1 k-point for the optics, 116 empty bands, spin-polarised): 6.2 min on 16 vCPUs (AMD EPYC).", "Together these used 36 vCPU-hours."]}}